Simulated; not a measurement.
{"formula": "Lu2Si2O7", "space_group": "C2/m", "property": "point defect", "of": {"defect": "Lu vacancy"}, "method": {"name": "r²SCAN supercell at one k-point, searched from several starting structures in PBEsol, corrected for its size, and set against HSE06's band edges", "program": "VASP 6.6.1, with our DFT code for the band edges and the permittivity, and pydefect 0.10.1 for the correction", "known_error": "This sort of defect wasn't checked systematically, but donors' levels deeper than 0.1 eV were 0.4 eV from measured ones on average, and anion vacancies' 0.6 eV; formation energies were 0.5 eV off for Schottky and Frenkel pairs, nearly all in halides, and a like calculation of neutral oxygen vacancies was 0.8 eV off."}, "notes": ["Charges from +3 to −3 were calculated, in a supercell of 66 atoms whose images lie 9.5 Å apart. There, at one mean-value k-point, away from Γ, VASP relaxed 59 defect structures with PBEsol, and then, with r²SCAN, the best at each charge that the defect held. A relaxation stops, often at its first step in the second functional, once it is predicted to gain under 4 meV more in the first or 8 meV in the second, and that gain is counted. One that runs out of steps may have up to 50 meV left. The size correction (after Kumagai and Oba) uses a static permittivity of 7.8 to 9.3 by axis.", "Each charge's spin was chosen at a k-point that splits degenerate levels, and in PBEsol unless another came close there, so a higher one may be the true one. Only the nearest neighbours are listed, so longer bonds may be left out.", "The remaining notes are on the crystal's structure and ground state.", "The gap in r²SCAN is typically 20 to 30% too narrow, by our tests."], "caution": "Some of these results are doubtful; see the notes after them.", "structure": {"cell": {"a": 6.758, "b": 8.831, "c": 4.727, "beta": 102.09}, "sites": [["Lu", "4g", 0, 0.3076, 0], ["Si", "4i", 0.22, 0, 0.4113], ["O", "2c", 0, 0, 0.5], ["O", "4i", 0.3846, 0, 0.7153], ["O", "8j", 0.2362, 0.1515, 0.2197]], "relaxed_in": "r²SCAN", "starting_structure": "a measured one from the Crystallography Open Database"}, "values": {"stable_charges": null, "transition_levels": null, "formation_energy_with_fermi_level_at_valence_band_top_eV": null, "formation_energy_with_fermi_level_in_mid_gap_eV": null}, "ground_state": {"method": "r²SCAN", "program": "our DFT code", "energy_above_hull_meV_per_atom": 0, "magnetic_order": "none"}, "notes_on_the_results": {"notes": ["The band edges are HSE06's, by our DFT code, 6.5 eV apart. Aligned by the mean electrostatic potential, HSE06's valence-band top lies 0.88 eV below r²SCAN's, and its conduction-band bottom 0.34 eV above r²SCAN's, whose gap is 5.31 eV with the supercell's settings. Unless it is said below, a deep level stays put while those edges move, so its depth changes by that edge's shift.", "The defect's levels aren't settled, since at a charge of +3 a run didn't finish or didn't settle.", "The study goes on without counting those runs of the defect, so none of the numbers below is settled. As the Fermi level rises through the gap, the defect's charge goes from +1 to −2, then −3. (+1/−2) isn't settled: at a charge of −1, a further hole may well be held like the one before it, but this method can't show by how much. The charge of +1 may not be stable at all, since the state at a charge of −1 may lie lower. (−2/−3) lies 2.95 eV above the valence-band top and 3.59 eV below the conduction-band bottom: its hole traps itself on a single O (one with 1 Lu and 1 Si neighbours). That comes from the closed shell's own orbital, counted from the band edge, which avoids the self-interaction that spreads such a carrier. This level moves with that edge, so HSE06's shift is no part of its depth.", "At a charge of −3, its 6 nearest O (at first 2.20 to 2.27 Å away) move by 0.1 to 0.7 Å outwards. At a charge of +1, with two unpaired electrons and 97% of the atoms' spin on two O, one O atom nearby moves 1.5 Å towards the site, and then has 1 O at 1.22 Å, while 3 other O atoms move 0.8 to 0.9 Å. At a charge of −2 the defect has the trapped hole. 75% of its orbital is on one O, with 12% on another O nearby. The first O's bond to Si, of 1.57 Å, lengthens by 0.08 Å, and its bond to Lu, of 2.07 Å, lengthens by 0.21 Å.", "Formation energy, not settled: 2.93 eV with the Fermi level in mid-gap (5.60 eV at the valence-band top and −6.87 eV at the conduction-band bottom), under the conditions of growth that favour the defect most, with a chemical potential, counted from the element at 0 K, of −8.45 eV for Lu, in equilibrium with O₂ gas at 1000 K and 1 bar and solid SiO₂ from the Materials Project. Under the conditions that favour it least, it costs 5.69 eV more. Where the energy is below zero, the defect would form until it had moved the Fermi level.", "At a charge of −2 the defect can capture an electron from the conduction-band bottom, which frees 3.59 eV. Its luminescence isn't settled, since its levels aren't, so these numbers are only for information. The atoms then move, by 3.0 amu^½ Å in mass-weighted distance, and give 1.43 eV to phonons, so the emission peaks at 2.16 eV. Of that relaxation, 0.42 eV is the correction for the cell's size, mostly for the ions' polarisation beyond it. The motion and its forces are only those within the cell. By the forces that set off that motion, the phonons' mean energy is 74 meV, and so the Huang–Rhys factor is 19. That makes the band 0.77 eV wide at half its height in the cold, and 0.81 eV at 300 K. The two states' parabolas cross 0.81 eV up, which is the classical barrier to capture without light. Any error in HSE06's gap passes into these energies.", "At a charge of +3, 0 and −1 at least one starting structure didn't settle, or rearranged the whole cell, and is left out. At a charge of −1 or above, the vacancy's holes can bond the anions around it in many ways. So further starting structures brought those anions together, or moved one towards the empty site. The most promising new structures, if any, were also relaxed in r²SCAN, and count where it finds them clearly lower. A still lower one isn't ruled out.", "These further numbers aren't settled. States at a charge of +2 and −1 aren't counted, since this method can't put a further, loosely held hole on the same footing as the trapped first one. If they are counted, then by r²SCAN's own states, at +3, +2, +1, 0, −1, −2 and −3, without the trapped one, (+2/+1) lies 0.10 eV above the valence-band top, (+1/−1) lies 1.53 eV above the valence-band top and (−1/−2) lies 1.85 eV above the valence-band top."]}, "run_times": {"this_property": ["Our DFT code, r²SCAN single point (11 atoms, 75 k-points): 6 s on 4 vCPUs (Intel Xeon 6975P-C).", "Our DFT code, HSE06 single point with band energies (11 atoms, 36 k-points, bands at 4 k-points): 41 s on 16 vCPUs (AMD EPYC).", "Our DFT code, r²SCAN single point with band energies (11 atoms, 144 k-points, bands at 4 k-points): 12 s on 4 vCPUs (AMD EPYC).", "Our DFT code, r²SCAN DFPT Γ-point phonons, permittivity and Born charges with their ground state (11 atoms, 75 k-points, further k-points of its own for the field's response): 27 s on 16 vCPUs (AMD EPYC).", "pydefect, finite-size charge corrections, 69 runs: 2 to 5 s each on 4 vCPUs, summing to 3.2 min.", "Its runs, timed or not, include those on the perfect crystal, and any on an element, but not those behind its hull of competing phases."]}}